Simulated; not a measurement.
{"formula": "Sr5CaSb4", "space_group": "C2/m", "property": "electronic permittivity and Born charges", "method": {"name": "HSE06 perturbation theory, with the ions held, on the structure from r²SCAN+rVV10", "program": "dft", "known_error": "In our tests of HSE06 on 19 crystals without moments, the electronic permittivity was typically 2% from the measured one, and at worst 35% too low."}, "notes": ["The values leave out spin–orbit coupling."], "caution": "Some of these results are doubtful; see the notes after them.", "values": {"electronic_permittivity": null, "refractive_index": null, "principal_refractive_indices": null, "birefringence": null, "reflectance_below_the_gap": null, "electronic_polarisability_Å3_per_formula_unit": null, "electronic_permittivity_tensor": null, "born_charges_e": null}, "structure": {"cell": {"a": 17.599, "b": 5.272, "c": 8.155, "beta": 91.76}, "sites": [["Sr", "2a", 0, 0, 0], ["Sr", "4i", 0.3386, 0, -0.0079], ["Sr", "4i", 0.3429, 0, 0.5171], ["Ca", "2c", 0, 0, 0.5], ["Sb", "4i", 0.1892, 0, 0.2478], ["Sb", "4i", 0.4807, 0, 0.2565]], "relaxed_in": "r²SCAN+rVV10", "starting_structure": "a calculated one from the Alexandria database"}, "ground_state": {"method": "r²SCAN+rVV10", "program": "dft", "energy_above_hull_meV_per_atom": 94, "magnetic_order": "none"}, "notes_on_the_results": {"notes": ["The numbers that follow are only as calculated, and are too unsure to count as results. The response to a field didn't converge with the k-points of our usual mesh, and no finer one was run.", "Electronic permittivity ε∞, with the ions held: 7.54 along b, and from 7.61 to 8.44 in the plane of a and c, with a mean of 7.86. Well below the gap and above the vibrations, the mean gives a refractive index of 2.804, and the birefringence is 0.159.", "Born charges in e, as means over directions: Sr1 +2.45 (principal values +1.32, +2.86 and +3.16), Sr2 +1.98 (principal values +1.57, +1.75 and +2.60), Sr3 +1.96 (principal values +1.52, +1.75 and +2.62), Ca +2.40 (principal values +1.23, +2.76 and +3.22), Sb1 −3.06, Sb2 −3.30 (principal values −3.77, −3.33 and −2.81).", "Where the gap without exact exchange is narrow or closed, as it is here, HSE06's electronic permittivity can be far off.", "The structure's stability wasn't tested in HSE06. In r²SCAN+rVV10 a vibration at Γ is imaginary, at 40i cm⁻¹.", "The remaining notes are on the crystal's structure and ground state.", "In r²SCAN+rVV10, a gap as narrow as this crystal's is often half the real one, or less."]}, "run_times": {"this_property": ["HSE06 single point (10 atoms, 24 k-points): 19 s on 16 vCPUs (Intel Xeon).", "HSE06 DFPT permittivity and Born charges with their ground state (10 atoms, 24 k-points): 25 min on 32 vCPUs (Intel Xeon).", "Together these used 14 vCPU-hours."]}}